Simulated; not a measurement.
{"formula": "K2LiAlP2", "space_group": "Ibam", "property": "point defect", "of": {"defect": "Co on Li's site"}, "method": {"name": "r²SCAN supercell at one k-point, searched from several starting structures in PBEsol, corrected for its size, and set against HSE06's band edges", "program": "VASP 6.6.1, with our DFT code for the band edges and the permittivity, and pydefect 0.10.1 for the correction", "known_error": "Twenty-nine levels of Ti to Cu, nearly all in tetrahedral semiconductors, were 0.2 eV from measured ones on average, but both in gaps of over 3.5 eV were 0.8 too high; formation energies were 0.5 eV off for Schottky and Frenkel pairs, nearly all in halides, and a like calculation of neutral oxygen vacancies was 0.8 eV off."}, "notes": ["Charges from +4 to −2 were calculated, in a supercell of 60 atoms whose images lie 12.1 Å apart. There, at one mean-value k-point, away from Γ, VASP relaxed 36 defect structures with PBEsol, and then, with r²SCAN, the best at each charge that the defect held. A relaxation stops, often at its first step in the second functional, once it is predicted to gain under 4 meV more in the first or 8 meV in the second, and that gain is counted. One that runs out of steps may have up to 50 meV left. The size correction (after Kumagai and Oba) uses a static permittivity of 8.3 to 11.1 by axis.", "The remaining notes are on the crystal's structure and ground state.", "The gap in r²SCAN is typically 20 to 30% too narrow, by our tests."], "caution": "Some of these results are doubtful; see the notes after them.", "values": {"host_band_gap_eV": 2.64, "stable_charges": [1, 0, -1], "further_charges_may_be_stable": true, "transition_levels": [{"charges": "+1/0", "above_valence_band_eV": 0.91, "below_conduction_band_eV": 1.73}, {"charges": "0/-1", "above_valence_band_eV": 2.56, "below_conduction_band_eV": 0.08}], "formation_energy_with_fermi_level_at_valence_band_top_eV": {"+1": 0.18, "0": 1.09, "-1": 3.66, "-2": 6.67}, "formation_energy_with_fermi_level_in_mid_gap_eV": 1.09, "growth_for_these_energies": {"favours_the_defect": "most", "chemical_potentials_from_elements_at_0_K_eV": {"Co": -0.19, "Li": -1.12}, "in_equilibrium_with": ["solid K₃Al₂P₃ (structure by analogy)", "solid K₃AlP₂ (structure by analogy)", "solid CoAl from the Materials Project", "solid KCo₂P₂ from the Materials Project"]}, "unpaired_electrons": {"+1": 3, "0": 2, "-1": 1}, "capture_of_a_carrier": {"charge_before": 1, "captures": "electron", "zero_phonon_line_eV": 1.73, "relaxation_energy_eV": 0.47, "mean_phonon_energy_meV": 20, "huang_rhys_factor": 24.0, "classical_barrier_to_nonradiative_capture_eV": 0.84, "emission_peak_if_radiative_eV": 1.26, "emission_width_at_300_K_eV": 0.38}}, "structure": {"cell": {"a": 6.145, "b": 14.741, "c": 6.092}, "sites": [["K", "8j", 0.2265, 0.1741, 0], ["Li", "4a", 0, 0, 0.25], ["Al", "4b", 0.5, 0, 0.25], ["P", "8j", 0.2207, 0.4114, 0]], "relaxed_in": "r²SCAN", "starting_structure": "a calculated one from the Materials Project"}, "ground_state": {"method": "r²SCAN", "program": "our DFT code", "energy_above_hull_meV_per_atom": 0, "magnetic_order": "none"}, "notes_on_the_results": {"notes": ["Aligned by the mean electrostatic potential, HSE06's valence-band top lies 0.31 eV below r²SCAN's, and its conduction-band bottom 0.05 eV above r²SCAN's, whose gap is 2.28 eV with the supercell's settings. Unless it is said below, a deep level stays put while those edges move, so its depth changes by that edge's shift.", "It isn't clear whether one of its orbitals shifts with a band edge from r²SCAN to HSE06, which leaves its level (+2/+1) unsettled.", "At a charge of +2, with two unpaired electrons and 93% of the atoms' spin on one Co, it has 4 P at 2.41 Å, 2 Li at 3.13 Å and 2 Al at 3.12 Å, where Li had 4 P at 2.64 Å, 2 Li at 3.05 Å and 2 Al at 3.07 Å. At a charge of +1, with three unpaired electrons and 88% of the atoms' spin on one Co, it has 4 P at 2.50 Å, 2 Li at 3.08 Å and 2 Al at 3.08 Å, where Li had 4 P at 2.64 Å, 2 Li at 3.05 Å and 2 Al at 3.07 Å. At a charge of 0, with two unpaired electrons and 96% of the atoms' spin on one Co, it has 4 P at 2.52 to 2.62 Å, 2 Li at 3.01 Å and 2 Al at 3.02 Å, where Li had 4 P at 2.64 Å, 2 Li at 3.05 Å and 2 Al at 3.07 Å. At a charge of −1, with one unpaired electron and 89% of the atoms' spin on one Co, it has 3 P at 2.33 to 2.63 Å, 1 Al at 2.49 Å and 2 Li at 2.86 to 3.22 Å, where Li had 4 P at 2.64 Å, 2 Li at 3.05 Å and 2 Al at 3.07 Å (of which 1 Al is now 3.52 Å away and 1 P is now 3.22 Å away), and lies 0.6 Å off the site.", "At a charge of +1 the defect can capture an electron from the conduction-band bottom, which frees 1.73 eV. The atoms then move, by 1.4 amu^½ Å in mass-weighted distance, and give 0.47 eV to phonons, so the emission peaks at 1.26 eV. Of that relaxation, 0.15 eV is the correction for the cell's size, mostly for the ions' polarisation beyond it. The motion and its forces are only those within the cell. By the forces that set off that motion, the phonons' mean energy is 20 meV, and so the Huang–Rhys factor is 24. That makes the band 0.23 eV wide at half its height in the cold, and 0.38 eV at 300 K. The two states' parabolas cross 0.84 eV up, which is the classical barrier to capture without light. Any error in HSE06's gap passes into these energies. Stiff modes rule the phonons' mean energy, so the Huang–Rhys factor is a lower bound. This isn't the light of a transition within Co's own d or f shells, which wasn't calculated. In our tests in GaN, this method's emission peaks were 0.15 to 0.9 eV too low.", "Where Co has a partly filled d or f shell, its levels are less sure, since r²SCAN misplaces such a shell. The spin isn't settled, since with four unpaired electrons the charge of +2 lies only about 0.12 eV higher than with two.", "The energy at a charge of +2 turns on whether one of its orbitals shifts with a band edge from r²SCAN to HSE06, so neither that nor its levels are settled. Whether a charge more positive than +1 is stable isn't known, since that turns on an energy that this method can't give.", "These numbers aren't settled, and are only for information. With the Fermi level at the valence-band top, the formation energy came out at 1.63 eV at a charge of +4, 0.73 eV at +3 and −0.03 eV at +2. Counted from the valence-band top, the runs put the level (+2/+1) at 0.21 eV.", "The level (0/−1) lies so near the conduction-band bottom that the charge −1 may not be stable. Only the nearest neighbours are listed, so longer bonds may be left out. HSE06 often makes so wide a gap too narrow, by a few tenths of an eV or, in the widest, by over 2 eV, so levels may lie further from one edge or both than is given, and one just inside the true gap may be missed. The edges' error also passes into the formation energies of charged states, and of those with a shallow or localised carrier."]}, "run_times": {"this_property": ["Our DFT code, r²SCAN single point (12 atoms, 32 k-points): 4 s on 4 vCPUs (AMD EPYC).", "Our DFT code, HSE06 single point with band energies (12 atoms, 32 k-points, bands at 8 k-points): 2.7 min on 16 vCPUs (Intel Xeon).", "Our DFT code, r²SCAN single point with band energies (12 atoms, 64 k-points, bands at 4 k-points): 10 s on 4 vCPUs (Intel Xeon).", "Our DFT code, r²SCAN DFPT Γ-point phonons, permittivity and Born charges with their ground state (12 atoms, 64 k-points, further k-points of its own for the field's response): 33 s on 4 vCPUs (AMD EPYC).", "pydefect, finite-size charge corrections, 39 runs: 2 to 3 s each on 4 vCPUs, summing to 91 s.", "Its runs, timed or not, include those on the perfect crystal, and any on an element, but not those behind its hull of competing phases."]}}